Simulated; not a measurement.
{"formula": "Te2SeO7", "space_group": "Pmn2_1", "property": "point defect", "of": {"defect": "interstitial H"}, "method": {"name": "r²SCAN+rVV10 supercell at one k-point, searched from several starting structures in PBEsol, corrected for its size, and set against HSE06's band edges", "program": "VASP 6.6.1, with our DFT code for the band edges and the permittivity, and pydefect 0.10.1 for the correction"}, "notes": ["Charges from +1 to −3 were calculated, in a supercell of 80 atoms whose images lie 11.3 Å apart. There, at one mean-value k-point, away from Γ, VASP relaxed 17 defect structures with PBEsol, and then, with r²SCAN+rVV10, the best at each charge that the defect held. A relaxation stops, often at its first step in the second functional, once it is predicted to gain under 4 meV more in the first or 8 meV in the second, and that gain is counted. One that runs out of steps may have up to 50 meV left. The size correction (after Kumagai and Oba) uses a static permittivity of 12.2 to 15.3 by axis.", "Only its likeliest places were calculated, so a lower one may have been missed. Only the nearest neighbours are listed, so longer bonds may be left out. HSE06 often makes so wide a gap too narrow, by a few tenths of an eV or, in the widest, by over 2 eV, so levels may lie further from one edge or both than is given, and one just inside the true gap may be missed. The edges' error also passes into the formation energies of charged states, and of those with a shallow or localised carrier.", "The remaining notes are on the crystal's structure and ground state.", "The gap in r²SCAN+rVV10 is typically 20 to 30% too narrow, by our tests."], "caution": "Some of these results are doubtful; see the notes after them.", "values": {"host_band_gap_eV": 4.55, "stable_charges": [1, -1], "further_charges_may_be_stable": true, "transition_levels": [{"charges": "+1/-1", "above_valence_band_eV": 1.95, "below_conduction_band_eV": 2.6}], "formation_energy_with_fermi_level_at_valence_band_top_eV": {"+1": -0.88, "-1": 3.02}, "formation_energy_with_fermi_level_in_mid_gap_eV": null, "growth_for_these_energies": {"chemical_potentials_from_elements_at_0_K_eV": {"H": -1.38}, "in_equilibrium_with": ["the phases into which the crystal would decompose, in its place", "solid TeO₃ from the Materials Project", "solid Te₄O₉ from the Materials Project", "solid HTeO₃ from the Materials Project"]}}, "structure": {"cell": {"a": 8.577, "b": 7.371, "c": 4.768}, "sites": [["Te", "4b", 0.2062, 0.1709, 0], ["Se", "2a", 0, 0.4595, 0.4315], ["O", "2a", 0, 0.103, 0.1293], ["O", "2a", 0, 0.3027, 0.6792], ["O", "2a", 0, 0.6649, 0.5561], ["O", "4b", 0.1588, 0.431, 0.2363], ["O", "4b", 0.2147, 0.9165, 0.8469]], "relaxed_in": "r²SCAN+rVV10", "starting_structure": "a calculated one from the Open Quantum Materials Database"}, "ground_state": {"method": "r²SCAN+rVV10", "program": "our DFT code", "energy_above_hull_meV_per_atom": 37, "magnetic_order": "none"}, "notes_on_the_results": {"notes": ["Aligned by the mean electrostatic potential, HSE06's valence-band top lies 0.55 eV below r²SCAN+rVV10's, and its conduction-band bottom 0.40 eV above r²SCAN+rVV10's, whose gap is 3.60 eV with the supercell's settings. These values leave out spin–orbit coupling, which narrows the ground state's gap by 0.04 eV. Unless it is said below, a deep level stays put while those edges move, so its depth changes by that edge's shift.", "The level (+1/−1) takes more than one electron at once (negative U), and there the charge 0 lies 0.37 eV higher with its hole self-trapped (and its self-interaction taken out).", "At a charge of +1, it has 1 O at 1.04 Å. At a charge of −1, it has 1 O at 0.99 Å, and 2 O atoms have moved 0.7 to 0.8 Å off their sites. At a charge of −3, it has 1 O at 0.98 Å, and 3 O atoms have moved 0.9 to 1.0 Å off their sites.", "By these energies the crystal can't form from O₂ at 1000 K and 1 bar (−1.10 eV for O), so, of the growths that its competing phases allow, the one that needs the least of that gas is taken, whether or not it is the best. These energies put the crystal 37 meV per atom above its competing phases of other formulas, so it is taken as level with them, which narrows the chemical potentials' range or fixes them. From H₂ gas at 1000 K and 1 bar, whatever else that would form, H⁺ costs −1.55 eV with the Fermi level at the valence-band top.", "The following capture's numbers are only for information, and aren't settled, since one of its two states is never stable. At a charge of 0 the defect can capture an electron from the conduction-band bottom, which frees 2.97 eV. The atoms then move, by 5.5 amu^½ Å in mass-weighted distance, and give 1.38 eV to phonons, so the emission peaks at 1.59 eV. Of that relaxation, 0.34 eV is the correction for the cell's size, mostly for the ions' polarisation beyond it. The motion and its forces are only those within the cell. By the forces that set off that motion, the phonons' mean energy is 64 meV, and so the Huang–Rhys factor is 22. That makes the band 0.70 eV wide at half its height in the cold, and 0.76 eV at 300 K. The two states' parabolas cross 0.46 eV up, which is the classical barrier to capture without light. Any error in HSE06's gap passes into these energies. This capture is at the level (0/−1), 1.58 eV above the valence-band top and 2.97 eV below the conduction-band bottom. That isn't among the levels above, since the state at a charge of 0 misses being stable by 0.37 eV where it comes nearest. In that state the hole traps itself. 25% of its orbital is on one O, with 25% on one Se and 36% in all on three more O nearby. The first O's bond to H, of 0.99 Å, hardly changes, and its bond to Te, of 1.98 Å, lengthens by 0.16 Å. Of the atoms that hold it, two O close from 3.97 to 3.39 Å. Another bond of 2.30 Å, between one O and one Te, lengthens by 0.30 Å.", "In r²SCAN+rVV10 the lowest state at a charge of −1 came from the proton's own structure, and lies 0.46 eV below the best from the other starting structures. From +1 to that state the H stays bonded to O, and one Se–O bond lengthens from 1.76 to 2.63 Å.", "A charge more negative than −1 would be unusual for this defect, and isn't counted. Its last electrons may be trapped on the host's atoms beside it. H is bonded at −1 as it is at +1, so it isn't a hydride there, and the two electrons are on the host. Whether a charge more negative than −1 is stable isn't known, since that turns on an energy that this method can't give.", "These numbers aren't settled, and are only for information. With the Fermi level at the valence-band top, the formation energy came out at 6.00 eV at a charge of −2 and 7.45 eV at −3. Counted from the valence-band top, the runs put the level (−1/−3) at 2.21 eV. In mid-gap the formation energy came out at 0.62 eV.", "With the Fermi level at the valence-band top, the formation energy is 1.45 eV at a charge of 0. By these runs that charge is never stable.", "Steam and hydrogen's other gaseous compounds are counted only as solids at 0 K, so in a crystal that hydrogen reduces easily the true formation energy is higher. With the Fermi level less than 0.88 eV above the valence-band top, or less than 1.53 eV below the conduction-band bottom, its energy is below zero, so it would form until it had pushed the Fermi level back."], "on_the_method": {"known_error": "This sort of defect wasn't checked systematically, but donors' levels deeper than 0.1 eV were 0.4 eV from measured ones on average, and anion vacancies' 0.6 eV; formation energies were 0.5 eV off for Schottky and Frenkel pairs, nearly all in halides, and a like calculation of neutral oxygen vacancies was 0.8 eV off."}}, "run_times": {"this_property": ["Our DFT code, r²SCAN single point, 2 runs (20 atoms): 11 s (45 k-points) and 34 s (144 k-points) on 4 vCPUs (Intel Xeon).", "Our DFT code, r²SCAN single point with band energies, 2 runs (20 atoms, 45 k-points): 14 s (bands at 47 k-points) and 17 s (bands at 64 k-points) on 16 vCPUs (AMD EPYC).", "Our DFT code, r²SCAN single point with band energies, 2 runs (20 atoms): 16 s (72 k-points, bands at 4 k-points) and 23 s (45 k-points, bands at 10 k-points) on 4 vCPUs (AMD EPYC).", "Our DFT code, HSE06 single point with band energies (20 atoms, 24 k-points, bands at 4 k-points): 1.8 min on 16 vCPUs (AMD EPYC).", "Our DFT code, r²SCAN DFPT Γ-point phonons, permittivity and Born charges with their ground state (20 atoms, 45 k-points, further k-points of its own for the field's response): 56 s on 16 vCPUs (AMD EPYC).", "pydefect, finite-size charge corrections, 23 runs: 2 to 3 s each on 4 vCPUs (AMD EPYC), summing to 55 s.", "Its runs, timed or not, include those on the perfect crystal, and any on an element, but not those behind its hull of competing phases."]}}